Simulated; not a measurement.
{"formula": "Eu2Be2GeO7", "space_group": "P-42_1m", "property": "refractive index and optical absorption", "method": {"name": "r²SCAN by independent particles, moved to HSE06's gap, without excitons, local fields, phonons or spin–orbit coupling", "program": "dft", "known_error": "We have no test on magnets, and in our tests on 54 other crystals with direct gaps over 1.2 eV, it missed the refractive index measured below the gap by 3% on average."}, "notes": ["Spin–orbit coupling, which is left out, splits a partly filled f shell, and may change the gap and this spectrum markedly.", "The onsets share the error of HSE06's gap. We have no test on trivalent europium, whose empty 4f level may set the gap, and in our tests on three chalcogenides of divalent europium, whose gaps start from 4f levels, HSE06 was 1 to 1.5 eV narrower than the measured gap.", "The remaining notes are on the crystal's structure and ground state.", "r²SCAN puts Eu's filled 4f levels too high, which narrows the gap of a compound of divalent Eu or closes it, and its volume can be 5% too small. It also binds trivalent Eu too weakly, by about 0.6 eV for each Eu atom beyond its usual error, in our test against measurement.", "Beside the open 4f shell of trivalent Ce, Eu or Yb, the gap in r²SCAN usually opens at the 4f levels, and was 4 to 8 times too narrow in our tests on five oxides.", "r²SCAN can choose the wrong magnetic order, or give one to a crystal that really has none."], "caution": "Some of these results are doubtful; see the notes after them.", "structure": {"cell": {"a": 7.495, "c": 4.851}, "sites": [["Eu", "4e", 0.1599, 0.6599, 0.4999], ["Be", "4e", 0.3651, 0.8651, 0.0446], ["Ge", "2a", 0, 0, 0], ["O", "2c", 0, 0.5, 0.8225], ["O", "4e", 0.3578, 0.8578, 0.7187], ["O", "8f", 0.0785, 0.173, 0.7918]], "relaxed_in": "r²SCAN", "starting_structure": "a guess, made by putting other elements into another crystal's structure, and relaxing or resizing it with learned potentials"}, "values": {"refractive_index_at_long_wavelengths": 1.88, "electronic_permittivity": 3.53, "refractive_index_at_589_nm": 1.93, "refractive_index_at_589_nm_by_polarisation": {"across c": 1.96, "along c": 1.89}, "birefringence_at_long_wavelengths": 0.066, "birefringence_at_589_nm": 0.087, "abbe_number": 17, "onset_of_direct_absorption_at_1_per_μm_eV": 3.36, "onset_above_band_gap_eV": 0.01, "onset_of_direct_absorption_at_10_per_μm_eV": 3.4, "direct_absorption_at_589_nm_per_μm": 0, "efficiency_of_an_ideal_solar_cell_0.5_μm_thick_by_direct_absorption_percent": 1.9}, "ground_state": {"method": "r²SCAN", "program": "dft", "energy_above_hull_meV_per_atom": 0, "magnetic_order": "antiferromagnetic", "kind_of_order_is_decided_in_this_method": false}, "notes_on_the_results": {"notes": ["Every transition is moved up by 2.67 eV, which makes the least direct gap 3.36 eV, as in HSE06. That is also its band gap, to within 0.02 eV.", "The transition across r²SCAN's least direct gap, at Γ, is forbidden or nearly so: its Kane energy 2|p|²/m is under 0.01 eV. No transition at that point up to 3.0 eV higher has a mean Kane energy of 1 eV. But absorption is strong just above that gap, so the transition across the least direct gap doesn't describe the edge.", "The polarisations' onsets lie close together: their spread, from where one reaches 1 per μm to where all do, is 0.02 eV.", "Up to 10 eV, the mean ε₂, smoothed by 0.1 eV, has a peak of 2.1 at 3.5 eV.", "The shift exceeds the gap that it corrects, so the strength of the absorption near the edge is uncertain. Where that absorption is strong, the index is uncertain too, even at long wavelengths. In a magnet one shift for all transitions is crude, and those within an ion's own shell, which colour many such crystals, are missing. Its magnetic order, with its orbitals, has less symmetry than the given structure, and so adds to any difference between polarisations. Domains, or warmth, would average that part out. r²SCAN misplaces the f levels of Eu, so the transitions from or to them are unreliable.", "The order of its spins splits polarisations that the given structure makes alike, so the spread of the onsets is unsure, and the birefringence may owe something to that order.", "The remaining notes are on the crystal's structure and ground state.", "Its Eu has a moment of about 6 μB, which marks it as trivalent, or nearly so. The real trivalent ion has no moment in its ground state, since its orbital moment, which is left out here, cancels its spin. r²SCAN also puts its one empty majority-spin 4f level at or just above the Fermi level, which closes any real gap or makes it far too narrow.", "The magnetic order is undecided, since the lowest states are too close to rank with confidence.", "The gap depends on the order: in r²SCAN and on the same k-points, another state, with a net moment of 6.0 μB per formula unit, has a gap that is 0.06 eV narrower.", "In its magnetic order, a distortion shifts atoms by up to 0.01 Å, which is averaged out in the structure that is given."]}, "run_times": {"this_property": ["HSE06 single point with band energies (24 atoms, 45 k-points, bands at 8 k-points, spin-polarised): 4.6 min on 16 vCPUs (Intel Xeon).", "r²SCAN single point with independent-particle optics (24 atoms, 160 k-points, 80-point k-mesh for the optics, 206 bands, k·p interpolation between the k-points, spin-polarised): 3.3 min on 16 vCPUs (Intel Xeon).", "r²SCAN single point with independent-particle optics (24 atoms, 160 k-points, 1 k-point for the optics, 78 empty bands, spin-polarised): 35 min on 16 vCPUs (Intel Xeon).", "Together these used 11 vCPU-hours."]}}